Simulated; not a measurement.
{"formula": "K2LiAlP2", "space_group": "Ibam", "property": "electronic permittivity and Born charges", "method": {"name": "HSE06 perturbation theory, with the ions held, on the structure from r²SCAN", "program": "dft", "known_error": "In our tests of HSE06 on 19 crystals without moments, the electronic permittivity was typically 2% from the measured one, and at worst 35% too low."}, "notes": ["Those differ slightly, which adds to the error of any difference between the runs, and can by itself fail a check.", "The indices and the reflectance, at normal incidence, hold well below the gap and above the vibrations, and the polarisability is by Clausius and Mossotti's relation. A single permittivity is a mean over directions, and the single index and the reflectance follow from the mean electronic permittivity. The principal indices are listed lowest first, and the birefringence is their spread.", "Tensors have x along a and y in the plane of a and b, and a Born tensor is that of the atom at its site's listed position, with a row for each direction of the field.", "The structure's stability wasn't tested in HSE06.", "The remaining notes are on the crystal's structure and ground state.", "The gap in r²SCAN is typically 20 to 30% too narrow, by our tests."], "caution": "Some of these results are doubtful; see the notes after them.", "values": {"electronic_permittivity": 5.23, "refractive_index": 2.29, "principal_refractive_indices": [2.14, 2.3, 2.414], "birefringence": 0.274, "reflectance_below_the_gap": 0.153, "electronic_polarisability_Å3_per_formula_unit": 19.3, "electronic_permittivity_tensor": [[5.29, 0, 0], [0, 4.58, 0], [0, 0, 5.83]], "born_charges_e": [{"site": "K", "mean": 1.13, "tensor": [[1.02, -0.15, 0], [-0.05, 1.31, 0], [0, 0, 1.05]]}, {"site": "Li", "mean": 0.83, "tensor": [[1.37, 0, 0], [0, 0.22, 0], [0, 0, 0.89]]}, {"site": "Al", "mean": 1.92, "tensor": [[1.7, 0, 0], [0, 0.9, 0], [0, 0, 3.14]]}, {"site": "P", "mean": -2.5, "tensor": [[-2.55, 0.51, 0], [0.44, -1.87, 0], [0, 0, -3.07]]}]}, "structure": {"cell": {"a": 6.145, "b": 14.741, "c": 6.092}, "sites": [["K", "8j", 0.2265, 0.1741, 0], ["Li", "4a", 0, 0, 0.25], ["Al", "4b", 0.5, 0, 0.25], ["P", "8j", 0.2207, 0.4114, 0]], "relaxed_in": "r²SCAN", "starting_structure": "a calculated one from the Materials Project"}, "ground_state": {"method": "r²SCAN", "program": "dft", "energy_above_hull_meV_per_atom": 0, "magnetic_order": "none"}, "notes_on_the_results": {"notes": ["The field's k-mesh was a little too coarse. So HSE06's response is corrected by two thirds of the change that r²SCAN shows from that mesh to a converged one, since HSE06's electronic permittivity changed by about that share in our tests. Uncorrected, the mean electronic permittivity is 5.10."]}, "run_times": {"this_property": ["HSE06 single point (12 atoms, 16 k-points): 12 s on 16 vCPUs (Intel Xeon).", "HSE06 DFPT permittivity and Born charges with their ground state (12 atoms, 16 k-points): 9.5 min on 16 vCPUs (Intel Xeon).", "r²SCAN DFPT permittivity and Born charges with their ground state (12 atoms, 16 k-points): 2.0 min on 4 vCPUs (Intel Xeon).", "r²SCAN DFPT permittivity and Born charges with their ground state (12 atoms, 64 k-points, further k-points of its own for the field's response): 10 s on 16 vCPUs (AMD EPYC).", "Together these used 2.8 vCPU-hours."]}}